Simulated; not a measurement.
{"formula": "Eu2RhSbO7", "space_group": "Imma", "property": "orbital make-up of the electronic states", "method": {"name": "r²SCAN, with Löwdin's projections of the states", "program": "our DFT code", "known_error": "In our tests on 61 crystals, our DFT code and VASP agreed within 0.05 eV on a centre and 1 point on a share nine times in ten, but another choice of orbitals often changes a share by 10 to 60% of itself, and typically moves a centre by 0.1 eV, or by 0.3 for an early metal's d and 0.7 for a metal's p."}, "notes": ["Our DFT code projects the states on free atoms' orbitals, made orthogonal by Löwdin's method, and our own script averages over energy, so counts and shares are approximate.", "A shell's centre is the mean energy of the middle 80% of its filled states, over all its element's atoms, and its marks are the means around their 10% and 90% points. Its count includes its share of the bonds, so a formally empty shell has one too.", "What a shell has below the lowest energy that is counted, as in the 2s bands of N, O and F, is left out, so its count can be short.", "Energies are from the Fermi level, and states are counted down to −12 eV, or −17 for Sb 5s. A shell may have gaps between its marks, so its centre is a mean and needn't be a level. Weight in a distant band can pull a mark far out, and the centre too.", "Densities of states are of both spins, and are converged to about 5%, except beside narrow peaks and in dips. Those at the Fermi level are averaged over about 0.1 eV, so beside a steep edge they take in its tail.", "The rest of the states lies in shells that aren't named, such as most elements' outer s, or in no orbital, as between the atoms. Most metals' empty p shells aren't projected on, so their neighbours' counts and shares take in part of that weight.", "The d shell of Eu is wide enough to take in part of the neighbours' states, so its weight in the filled states and at the Fermi level can be too high.", "These states are calculated without spin–orbit coupling, which would split Eu 4f and Sb 5p.", "The remaining notes are on the crystal's structure and ground state.", "r²SCAN can make the volume of a compound of divalent Eu 5% too small. It also binds trivalent Eu too weakly, by about 0.6 eV for each Eu atom beyond its usual error, in our test against measurement.", "r²SCAN can choose the wrong magnetic order in a metal."], "caution": "The crystal's structure or ground state is in some doubt; see the notes after the results.", "structure": {"cell": {"a": 7.277, "b": 7.416, "c": 10.355}, "sites": [["Eu", "4a", 0, 0, 0], ["Eu", "4c", 0.25, 0.25, 0.25], ["Rh", "4d", 0.25, 0.25, 0.75], ["Sb", "4b", 0, 0, 0.5], ["O", "4e", 0, 0.25, 0.125], ["O", "4e", 0, 0.25, 0.4255], ["O", "4e", 0, 0.25, 0.833], ["O", "16j", 0.2023, 0.0405, 0.6248]], "relaxed_in": "r²SCAN", "starting_structure": "a guess, made by putting other elements into another crystal's structure, and relaxing or resizing it with learned potentials"}, "values": {"filled_shells": {"Eu 5d": {"electrons_per_atom": 1.0, "centre_eV": -4.22, "lower_mark_eV": -6.1, "upper_mark_eV": -2.3}, "Eu 4f": {"electrons_per_atom": 6.3, "centre_eV": -1.19, "lower_mark_eV": -2.0, "upper_mark_eV": -0.6}, "Rh 4d": {"electrons_per_atom": 7.2, "centre_eV": -2.62, "lower_mark_eV": -6.1, "upper_mark_eV": -0.5}, "Sb 5s": {"electrons_per_atom": 0.7, "centre_eV": -9.49, "lower_mark_eV": -10.5, "upper_mark_eV": -5.0}, "Sb 5p": {"electrons_per_atom": 1.1, "centre_eV": -6.38, "lower_mark_eV": -7.9, "upper_mark_eV": -3.8}, "O 2p": {"electrons_per_atom": 4.9, "centre_eV": -4.01, "lower_mark_eV": -6.6, "upper_mark_eV": -2.2}}, "states_at_the_fermi_level_per_eV_per_atom": 0.6, "mean_states_per_eV_per_atom_in_ranges_from_the_fermi_level": {"−1.5 to 0 eV": 0.93, "−0.3 to 0 eV": 0.24, "0 to 0.3 eV": 0.54, "0 to 1.5 eV": 0.12}, "shares_at_the_fermi_level_percent": {"Eu 4f": 80, "O 2p": 10, "Rh 4d": 6, "Eu 5d": 1, "the rest": 2}, "states_at_the_fermi_level_per_eV_per_atom_of_its_element": {"Eu 5d": 0.031, "Eu 4f": 2.64, "Rh 4d": 0.43, "Sb 5s": 0.003, "Sb 5p": 0.019, "O 2p": 0.096}}, "ground_state": {"method": "r²SCAN", "program": "our DFT code", "energy_above_hull_meV_per_atom": 0, "magnetic_order": "ferromagnetic"}, "notes_on_the_results": {"notes": ["Within 1.5 eV of the Fermi level the density of states, per eV and atom and averaged over about 0.1 eV, is highest (2.21) at −0.95 eV. It stays above half of that from −1.08 to −0.63 eV. Unaveraged, it is under 0.002, as in a gap or a very light band, from about +0.67 to +1.57 eV.", "The remaining notes are on the crystal's structure and ground state.", "Its Eu has a moment of about 6 μB, which marks it as trivalent, or nearly so. The real trivalent ion has no moment in its ground state, since its orbital moment, which is left out here, cancels its spin. r²SCAN also puts its one empty majority-spin 4f level at or just above the Fermi level, which closes any real gap or makes it far too narrow.", "r²SCAN puts europium's filled 4f states too high, which often closes a gap, and then makes its magnetic order unreliable. In that functional the crystal's electrons nearly fill whole bands, so the real one may well be a semiconductor."]}, "run_times": {"this_property": ["Our DFT code, r²SCAN single point with density of states (22 atoms, 6×6×6 k-mesh, 11×11×11 k-mesh for the density of states, spin-polarised): 4.6 min on 16 vCPUs (Intel Xeon)."]}}